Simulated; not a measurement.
{"reaction": "Ti(NMe2)3(OH) → Ti(NMe2)3 + OH", "what": "Loss of OH from tris(dimethylamido)(hydroxo)titanium as a radical, in the gas", "ligands": {"NMe2": "dimethylamido", "OH": "hydroxo"}, "about": "Each species is calculated as one uncharged molecule in vacuum, in its lowest form found, whatever its form in a real solid, liquid or vapour. Molecules are chosen to fill series, and some have never been made.", "series": ["Loss of OH from M(NMe2)3(OH) as a radical, in the gas", "Loss of X from Ti(NMe2)3X as a radical, in the gas", "Loss of OH from Ti(OH)Z3 as a radical, in the gas", "Loss of OH from Ti(OH)ₙ(NMe2)₄₋ₙ as a radical, in the gas"], "method": {"program": "The DFT code, in Gaussian basis sets, with all electrons and scalar relativity (X2C).", "structures": "Shapes, conformers and spins were searched with the learned potential OrbMol-v2. The lowest few of each spin were then relaxed in PBE0-D3(BJ), which also gave the harmonic vibrations. That used x2c-TZVPPall on C and H, and the energies' basis on other atoms.", "energies": "Single points on those structures, each with a search for lower electronic states, in x2c-TZVPPall (quadruple zeta from K on) with added diffuse functions, and with no counterpoise correction. Open shells are unrestricted, and so is a singlet where that lowers it. Each species has the spin that is lowest in ωB97M-V, which is the main method. ωB97M(2) is a double hybrid. Its second-order term can fail badly for a partly filled d shell, above all in the first row.", "CCSD(T)": "On restricted Hartree–Fock orbitals, in x2c-TZVPPall, plus MP2's change on going to x2c-QZVPPall with added diffuse functions. Hf to Hg instead have cc-pwCVTZ-PP and cc-pwCVQZ-PP, with core potentials. The valence is correlated, with any shells just under it, and the rest is frozen. It isn't extrapolated to a complete basis.", "thermal_terms": "An ideal gas at 1 bar, of rigid rotors with PBE0-D3(BJ)'s unscaled harmonic vibrations. The entropy of modes under about 100 cm⁻¹ is damped by Grimme's formula. Only one conformer counts, so entropies and free energies of floppy molecules are rough. All the methods share these terms, and the spin–orbit shift.", "charges_and_bond_orders": "Intrinsic charges and spin populations come from the DFT code's own form of intrinsic atomic orbitals, and bond orders are Wiberg–Mayer indices in similar orbitals.", "spin_orbit_coupling": "Only degenerate radicals' first-order lowering is counted, from their PBE0 orbitals, or for a free atom from the DFT code's built-in PBE atom."}, "check_against_measurements": "This reaction counts as unchecked, as the check had too few cases like it. On 30 measured transition metals' bond enthalpies (nearly all to F, Cl or methyl, and none of them to Zr or Hf), ωB97M-V is off by a mean of 18 kJ/mol (4.8%), and passes the marks that were set beforehand.", "check_of_the_search": "Of 139 random reactions that were searched again, with 2.5 times the effort and other random starts, 0 of 263 species and 2 of 32 saddles came out over 4 kJ/mol lower. The largest fall in a barrier was 41 kJ/mol (13%). The reaction enthalpies moved by a mean of 0.1 kJ/mol (0.04%). That leaves out 1 whose repeat hadn't ended.", "products_less_reactants": {"enthalpy_at_298_K_kJ_per_mol": {"ωB97M-V": 471.9, "PBE0-D3(BJ)": 468.8, "r²SCAN-D4": 489.7, "ωB97M(2)": 492.6, "CCSD(T)": 496.6}, "agreement": "The 5 values agree on its sign. They span 28 kJ/mol, or 6% of ωB97M-V's.", "its_parts_kJ_per_mol": {"ωB97M-V electronic energy": 481.3, "spin–orbit shift": -0.8, "PBE0-D3(BJ) zero-point energy": -12.1, "heating to 298 K": 3.5}, "PBE0-D3(BJ)_entropy_at_298_K_J_per_mol_K": 139, "ωB97M-V_Gibbs_energy_at_1_bar_kJ_per_mol": {"298 K": 431, "500 K": 402, "700 K": 374}, "D3(BJ)_dispersion's_part_of_PBE0's_value_kJ_per_mol": 9.6}, "the_broken_bond_in_PBE0-D3(BJ)": {"ligand": "OH", "distances_Å": {"Ti–O": 1.833}, "bond_order": 0.88, "relaxed_force_constant_N_per_m": 293, "ligand's_intrinsic_charge_e": -0.46, "ligand's_Bader_charge_e": -0.65, "electronic_energy_to_part_the_unrelaxed_fragments_kJ_per_mol": 514, "their_relaxation_afterwards_kJ_per_mol": {"the rest": -35, "the ligand": -1}}, "ceilings_on_the_rate": {"method": "A rough ceiling, as no path was searched: the equilibrium constant, times the rate at which the two products would rejoin if every collision of hard spheres 5 Å across did so, and at most kT/h. A barrier to rejoining, a change of spin or the need to line up makes the real rate lower, perhaps by powers of ten. It's the forward rate alone, in the high-pressure limit, so a small molecule at a reactor's pressure can be far slower, and a surface far faster. The rates aren't checked against measurements, and an error of 10 kJ/mol changes one 8-fold at 300 °C. The methods share their entropies, whose error can be tenfold too, and isn't in the spread.", "200 °C": {"log10_of_the_rate_per_s": {"ωB97M-V": -34.8, "PBE0-D3(BJ)": -34.5, "r²SCAN-D4": -36.8, "ωB97M(2)": -37.1, "CCSD(T)": -37.5}, "spread_across_methods_in_powers_of_ten": 3.1, "in_ωB97M-V": {"set_by": "the products' parting", "ΔH_kJ_per_mol": 471, "log10_of_the_prefactor_of_exp(−ΔH/RT)_per_s": 17.2}}, "300 °C": {"log10_of_the_rate_per_s": {"ωB97M-V": -25.8, "PBE0-D3(BJ)": -25.5, "r²SCAN-D4": -27.4, "ωB97M(2)": -27.7, "CCSD(T)": -28.0}, "spread_across_methods_in_powers_of_ten": 2.5, "in_ωB97M-V": {"set_by": "the products' parting", "ΔH_kJ_per_mol": 470, "log10_of_the_prefactor_of_exp(−ΔH/RT)_per_s": 17.1}}, "400 °C": {"log10_of_the_rate_per_s": {"ωB97M-V": -19.4, "PBE0-D3(BJ)": -19.2, "r²SCAN-D4": -20.8, "ωB97M(2)": -21.0, "CCSD(T)": -21.3}, "spread_across_methods_in_powers_of_ten": 2.2, "in_ωB97M-V": {"set_by": "the products' parting", "ΔH_kJ_per_mol": 469, "log10_of_the_prefactor_of_exp(−ΔH/RT)_per_s": 17.0}}}, "species": [{"species": "Ti(NMe2)3(OH)", "name": "tris(dimethylamido)(hydroxo)titanium", "formula": "C6H19N3OTi", "spin": "singlet", "starts_relaxed": {"by the learned potential": 32, "by DFT, until clearly higher": 1}, "in_PBE0-D3(BJ)": {"bonds_to_the_centre": [{"ligand": "NMe2", "count": 3, "distances_Å": {"Ti–N": 1.894}, "bond_order": 0.97, "relaxed_force_constant_N_per_m": 306, "ligand's_intrinsic_charge_e": -0.31}, {"ligand": "OH", "count": 1, "distances_Å": {"Ti–O": 1.833}, "bond_order": 0.88, "relaxed_force_constant_N_per_m": 293, "ligand's_intrinsic_charge_e": -0.46}], "angles_degrees": {"N–Ti–N": [106, 107, 108], "N–Ti–O": [111, 112, 113]}, "centre's_charge_e": {"intrinsic": 1.37, "Bader": 2.17}, "dipole_moment_D": 1.07, "highest_filled_level_eV": -5.94, "orbital_gap_eV": 5.53, "zero_point_energy_kJ_per_mol": 675.5, "entropy_at_298_K_J_per_mol_K": 562, "strongest_harmonic_infrared_bands_[cm⁻¹,km/mol]": [[605, 217], [720, 161], [994, 431], [2970, 680], [3005, 254]], "atoms_Å": "Ti 0.000 0.000 0.000; C 1.227 0.940 2.587; N 0.289 1.105 1.511; C -0.498 2.307 1.633; H 0.715 0.861 3.558; H 1.917 1.793 2.658; H 1.817 0.034 2.445; H -1.178 2.415 0.784; H 0.136 3.205 1.663; H -1.105 2.301 2.549; C -2.117 -1.799 -0.706; N -1.464 -1.128 0.391; C -2.096 -1.384 1.656; H -1.632 -1.557 -1.655; H -3.173 -1.505 -0.790; H -2.088 -2.891 -0.584; H -2.076 -2.455 1.905; H -1.585 -0.842 2.452; H -3.151 -1.074 1.651; C 2.739 -0.469 -0.494; N 1.505 -1.131 -0.150; C 1.647 -2.553 -0.013; H 3.141 -0.822 -1.454; H 2.592 0.613 -0.575; H 3.513 -0.634 0.270; H 2.012 -3.016 -0.942; H 0.689 -3.006 0.240; H 2.366 -2.811 0.778; O -0.326 0.987 -1.510; H 0.118 1.145 -2.340"}}, {"species": "Ti(NMe2)3", "name": "tris(dimethylamido)titanium", "formula": "C6H18N3Ti", "spin": "doublet", "⟨S²⟩_in_ωB97M-V": 0.754, "starts_relaxed": {"by the learned potential": 32, "by DFT, until clearly higher": 1}, "in_PBE0-D3(BJ)": {"bonds_to_the_centre": [{"ligand": "NMe2", "count": 3, "distances_Å": {"Ti–N": 1.912}, "bond_order": 0.94, "relaxed_force_constant_N_per_m": 294, "ligand's_intrinsic_charge_e": -0.37}], "angles_degrees": {"N–Ti–N": [120]}, "centre's_charge_e": {"intrinsic": 1.12, "Bader": 1.73}, "centre's_intrinsic_spin_population": 1.11, "dipole_moment_D": 0.0, "highest_filled_level_eV": -4.65, "orbital_gap_eV": 4.0, "zero_point_energy_kJ_per_mol": 640.9, "entropy_at_298_K_J_per_mol_K": 517, "strongest_harmonic_infrared_bands_[cm⁻¹,km/mol]": [[599, 210], [991, 456], [1292, 172], [2966, 762], [3002, 274]], "atoms_Å": "Ti 0.000 0.000 0.000; C 2.470 1.646 0.042; N 1.031 1.610 0.056; C 0.455 2.928 0.118; H 2.889 0.636 0.031; H 2.859 2.181 -0.837; H 2.869 2.151 0.934; H 0.750 3.463 1.033; H -0.637 2.882 0.096; H 0.770 3.545 -0.736; C -2.789 -0.985 0.243; N -1.807 -0.005 0.630; C -2.342 0.972 1.542; H -2.372 -1.697 -0.473; H -3.659 -0.514 -0.237; H -3.162 -1.555 1.107; H -2.731 0.500 2.455; H -1.574 1.685 1.849; H -3.170 1.542 1.092; C 1.922 -1.640 -1.560; N 0.781 -1.607 -0.683; C 0.298 -2.927 -0.370; H 1.687 -2.147 -2.507; H 2.773 -2.170 -1.108; H 2.254 -0.629 -1.811; H -0.545 -2.882 0.324; H -0.036 -3.466 -1.269; H 1.077 -3.539 0.106"}}, {"species": "OH", "name": "hydroxyl radical", "formula": "HO", "smiles": "[OH]", "spin": "doublet", "⟨S²⟩_in_ωB97M-V": 0.753}], "run_times": ["search over shapes, conformers and spins, with the learned potential OrbMol-v2, 3 runs (2 to 30 atoms): 14 to 570 s each on 4 vCPUs (AMD EPYC, Intel Xeon).", "PBE0-D3(BJ) relaxations and vibrations, in the DFT code, 2 runs (28 to 30 atoms): 169 to 239 s each on 16 vCPUs (AMD EPYC).", "single points in four functionals, with PBE0's charges and bond orders, in the DFT code, 2 runs (28 to 30 atoms): 147 to 211 s each on 16 vCPUs (AMD EPYC).", "PBE0-D3(BJ) relaxations and vibrations, in the DFT code (2 atoms): 5 s on 4 vCPUs (AMD EPYC).", "single points in four functionals, with PBE0's charges and bond orders, in the DFT code (2 atoms): 8 s on 4 vCPUs (AMD EPYC).", "CCSD(T) in a triple-zeta basis, and MP2 in a quadruple-zeta one, in the DFT code, 2 runs (28 to 30 atoms): 52 to 116 s each on one H200.", "CCSD(T) in a triple-zeta basis, and MP2 in a quadruple-zeta one, in the DFT code (2 atoms): 3 s on 4 vCPUs (AMD EPYC).", "PBE0-D3(BJ) single points of the two unrelaxed fragments, in the DFT code (28 atoms): 31 s on 8 vCPUs (AMD EPYC)."]}